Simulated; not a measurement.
{"formula": "BeGeSb2", "space_group": "I-42d", "property": "second-order optical susceptibility", "method": {"name": "r²SCAN perturbation theory to third order, for the electrons at low frequency with the ions held, on the structure from r²SCAN+rVV10", "program": "The DFT code, with our own scripts for the figures over directions", "known_error": "The error of these figures isn't known, since our tests against measurement counted no such run."}, "notes": ["The response has local fields but no excitons, and keeps r²SCAN's own gap, which is about 0.2 eV on its k-mesh, though a mesh can miss the band edges.", "A direction in square brackets is a lattice vector's.", "The remaining notes are on the crystal's structure and ground state.", "With spin–orbit coupling a gap in r²SCAN+rVV10 is usually too narrow, so it needn't be nearer the real one than the gap without."], "caution": "Some of these results are doubtful; see the notes after them.", "values": {"powder_d_pm_per_V": null, "largest_d_with_pump_and_harmonic_polarised_alike_pm_per_V": null}, "structure": {"cell": {"a": 5.845, "c": 11.744}, "sites": [["Be", "4a", 0, 0, 0], ["Ge", "4b", 0, 0, 0.5], ["Sb", "8d", 0.22, 0.25, 0.125]], "relaxed_in": "r²SCAN+rVV10", "starting_structure": "a calculated one from the Alexandria database"}, "ground_state": {"method": "r²SCAN+rVV10", "program": "dft", "energy_above_hull_meV_per_atom": 15, "magnetic_order": "none"}, "notes_on_the_results": {"notes": ["This run failed a check, so its figures are only in these notes, as calculated, and aren't given as values. In r²SCAN+rVV10 the gap is only 0.17 eV, under our limit of 0.3 eV, below which a response of third order may be far off. In r²SCAN+rVV10 the least direct gap is only 0.57 eV, under our limit of 0.7 eV, below which a response of third order depends strongly on the gap, and may not be converged.", "d = χ⁽²⁾/2 in pm/V, with x, y and z along a, b and c: d₁₄ = +121, and symmetry gives the rest.", "Kurtz and Perry's root mean square over orientations, as for a powder, is 102 pm/V. With the pump and its harmonic polarised alike, d reaches 139 pm/V, along [221].", "The electrons' refractive index at low frequency is 3.789 for light polarised across c and 3.730 along it. Miller's ratio, the powder's d over the cube of the mean susceptibility of 13.2, is 0.044 pm/V. The run bounds its own numerical error at 0.32 pm/V in an entry of d.", "Spin–orbit coupling, which this response leaves out, closes the crystal's calculated gap, and if it closes the real one these values don't hold.", "The remaining notes are on the crystal's structure and ground state.", "In r²SCAN+rVV10, a gap as narrow as this crystal's is often half the real one, or less."]}, "run_times": {"this_property": ["r²SCAN DFPT Raman tensors and χ⁽²⁾ with their ground state (8 atoms, 4×4×4 k-mesh, 11×11×11 k-mesh for the density and further k-points of its own for the field's response): 6.8 min on 16 vCPUs (AMD EPYC)."]}}